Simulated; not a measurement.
{"formula": "ZnInGaTeSe3", "space_group": "P1", "property": "spin–orbit splittings at the band edges", "method": {"name": "r²SCAN with spin–orbit coupling", "program": "dft", "known_error": "In our tests on 11 semiconductors with no atom heavier than tellurium, r²SCAN's split-off energies were typically 5% under the measured ones (in Carrier and Wei, arXiv:cond-mat/0403409), while its gaps are usually too narrow, and its spin splittings have had only one test against measurement (Sakano et al., arXiv:1205.3005)."}, "notes": ["The bands, and so the gap, were made self-consistent with spin–orbit coupling, with no atom moved.", "The remaining notes are on the crystal's structure and ground state.", "The gap in r²SCAN+rVV10 is typically 20 to 30% too narrow, by our tests.", "With spin–orbit coupling a gap in r²SCAN+rVV10 is usually too narrow, so it needn't be nearer the real one than the gap without."], "structure": {"cell": {"a": 5.819, "b": 5.825, "c": 6.868, "alpha": 113.88, "beta": 113.79, "gamma": 91.3}, "sites": [["Zn", "1a", 0, 0, 0], ["In", "1a", 0.4861, 0.5177, 0.003], ["Ga", "1a", 0.2584, 0.7762, 0.5141], ["Te", "1a", 0.881, 0.3746, 0.2923], ["Se", "1a", 0.0983, 0.119, 0.7326], ["Se", "1a", 0.3785, 0.9175, 0.2747], ["Se", "1a", 0.6224, 0.6359, 0.7317]], "relaxed_in": "r²SCAN+rVV10", "starting_structure": "a calculated one from the Open Quantum Materials Database"}, "values": {"r²SCAN_gap_without_the_coupling_eV": 1.58, "r²SCAN_gap_with_the_coupling_eV": 1.47, "valence_top_at": "Γ", "conduction_bottom_at": "Γ", "valence_split_off_energy_eV": 0.51, "valence_spin_splitting_meV": 0, "valence_spin_splitting_coefficient_α_eV_Å": 0.12, "conduction_spin_splitting_meV": 2, "conduction_spin_splitting_coefficient_α_eV_Å": 0.25}, "ground_state": {"method": "r²SCAN+rVV10", "program": "dft", "energy_above_hull_meV_per_atom": 19, "magnetic_order": "none"}, "notes_on_the_results": {"notes": ["Without the coupling, the valence edge at Γ has three levels within 299 meV. With it, the second pair of levels there lies 188 meV lower than the first, and the third 643 meV lower. That fits one threefold level which the crystal field has split, with a split-off energy of 507 meV, though the levels' orbitals weren't examined.", "Without the coupling, the conduction edge isn't a threefold level that lies clear of the other bands, so it gets no split-off energy.", "Spins at the valence edge: the band's two branches lie within 1 meV of each other. Near Γ they part by 2αk, with a linear coefficient α of 0.12 eV Å roughly along [3 2 −1], 0.05 roughly along [0 2 1], and next to nothing at right angles to both. The spins keep mostly to one axis, roughly along [3 1 2]. Their component along it makes up 92% of their squared length, with each direction of k weighted by its splitting squared. But the spin–orbit field that splits the branches keeps less to one axis than the spins do, since they follow it more fully along some axes than along others. The field's share, which is the largest α² over the sum of α² along α's three principal axes, is 82%, and counts as the overall share.", "Spins at the conduction edge: the band's two branches lie 2.3 meV apart. The edge lies 0.005 Å⁻¹ from Γ, where time reversal makes them meet, and under 1 meV lower than the band there. Near Γ they part by 2αk, with a linear coefficient α of 0.25 eV Å along [1 −1 −1], 0.12 roughly along [3 2 3], and 0.06 at right angles to both. The spins mix Rashba's pattern with Dresselhaus's. Their component along any one axis makes up at most 78% of their squared length, with each direction of k weighted by its splitting squared."]}, "run_times": {"this_property": ["r²SCAN single point, 2 runs (7 atoms): 18 s (4×4×4 k-mesh) and 61 s (240 k-points) on 4 vCPUs (AMD EPYC).", "r²SCAN single point with band energies (7 atoms, 4×4×4 k-mesh, bands at 196 k-points): 11 s on 16 vCPUs (AMD EPYC).", "r²SCAN single point with band energies (7 atoms, 4×4×4 k-mesh, bands at 7 k-points): 27 s on 4 vCPUs (Intel Xeon).", "r²SCAN+SOC single point with band energies (7 atoms, 4×4×4 k-mesh, with a search for the band edges): 2.2 min on 16 vCPUs (AMD EPYC).", "Together these used 45 vCPU-minutes."]}}